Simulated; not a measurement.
{"series": "The ions of MCl(CO), in the gas", "what_changes": "the central atom, M", "about": "These values are gathered from the members' own records, and the series may have further members that aren't given here. A pair of members is compared in the methods that have both. The methods disagree on it if two put it in opposite orders, each by more than any stated margin, and it's otherwise too close to tell if one is within that margin. Signs are counted likewise. A percentage is null where the mean size is within the margin. Agreement between methods doesn't show that they're right.", "quantities": [{"quantity": "the vertical ionisation energy, in eV", "methods_and_checks": ["Single points in PySCF, in a triple-zeta basis with diffuse functions (quadruple zeta for CCSD(T)), on ωB97X-D3(BJ) structures, with a shared spin–orbit shift and, unless the value is vertical, zero-point energy. A member may never have been made. The check that follows covers only the members that are marked as within it. On 24 measured vertical ionisation energies of transition metals' compounds (d⁰ and d¹⁰ halides and oxides, metallocenes and two carbonyls), ωB97M-V is off by a mean of 0.22 eV (2.3%), which passes the limit of 5% that was set beforehand, as do its trends."], "members": [{"member": "MoCl(CO)", "ωB97M-V": 8.35, "PBE0-D3(BJ)": 8.52, "r²SCAN-D4": 8.68, "B2GP-PLYP-D3(BJ)": 8.43, "CCSD(T)": 8.52}, {"member": "MnCl(CO)", "note": "In the reference determinant of CCSD(T), MnCl(CO) is a mixture of spins (⟨S²⟩ is 6.62, against 6.00 for a pure quintet), which makes CCSD(T) and B2GP-PLYP-D3(BJ) less sure.", "ωB97M-V": 7.68, "PBE0-D3(BJ)": 7.76, "r²SCAN-D4": 7.84, "B2GP-PLYP-D3(BJ)": 7.35, "CCSD(T)": 7.44}, {"member": "FeCl(CO)", "note": "In B2GP-PLYP-D3(BJ), FeCl(CO)⁺ at the neutral's structure slid away from the electronic state that it started in. In the reference determinant of B2GP-PLYP-D3(BJ), FeCl(CO) is a mixture of spins (⟨S²⟩ is 4.22, against 3.75 for a pure quartet), which makes B2GP-PLYP-D3(BJ) less sure.", "ωB97M-V": 8.79, "PBE0-D3(BJ)": 8.8, "r²SCAN-D4": 8.94, "B2GP-PLYP-D3(BJ)": 8.58, "CCSD(T)": 8.79}, {"member": "RuCl(CO)", "note": "The doublet of RuCl(CO) lies too close to its quartet to be sure of its spin.", "ωB97M-V": 9.38, "PBE0-D3(BJ)": 9.31, "r²SCAN-D4": 9.29, "B2GP-PLYP-D3(BJ)": 9.4, "CCSD(T)": 9.39}, {"member": "CoCl(CO)", "ωB97M-V": 9.24, "PBE0-D3(BJ)": 9.22, "r²SCAN-D4": 9.35, "B2GP-PLYP-D3(BJ)": 9.76, "CCSD(T)": 9.31}, {"member": "RhCl(CO)", "note": "The singlet of RhCl(CO) lies too close to its triplet to be sure of its spin.", "ωB97M-V": 9.68, "PBE0-D3(BJ)": 9.62, "r²SCAN-D4": 9.61, "B2GP-PLYP-D3(BJ)": 9.72, "CCSD(T)": 9.72}, {"member": "IrCl(CO)", "ωB97M-V": 9.74, "PBE0-D3(BJ)": 9.69, "r²SCAN-D4": 9.66, "B2GP-PLYP-D3(BJ)": 9.78, "CCSD(T)": 9.79}, {"member": "PtCl(CO)", "ωB97M-V": 10.25, "PBE0-D3(BJ)": 10.21, "r²SCAN-D4": 10.18, "B2GP-PLYP-D3(BJ)": 10.31, "CCSD(T)": 10.3}, {"member": "CuCl(CO)", "ωB97M-V": 10.12, "PBE0-D3(BJ)": 10.07, "r²SCAN-D4": 10.1, "B2GP-PLYP-D3(BJ)": 10.21, "CCSD(T)": 10.19}, {"member": "AgCl(CO)", "ωB97M-V": 9.93, "PBE0-D3(BJ)": 9.92, "r²SCAN-D4": 9.99, "B2GP-PLYP-D3(BJ)": 9.92, "CCSD(T)": 9.94}, {"member": "AuCl(CO)", "ωB97M-V": 10.39, "PBE0-D3(BJ)": 10.39, "r²SCAN-D4": 10.43, "B2GP-PLYP-D3(BJ)": 10.42, "CCSD(T)": 10.42}], "agreement": {"margin": 0.05, "all methods": {"on_each_member's_sign": {"agree": 11, "disagree": 0}, "on_each_pair's_order": {"agree": 51, "disagree": 1, "too_close_to_tell": 3}}, "PBE0-D3(BJ) against ωB97M-V": {"on_each_member's_sign": {"agree": 11, "disagree": 0}, "on_each_pair's_order": {"agree": 55, "disagree": 0}, "mean_difference": -0.00364, "mean_absolute_difference_as_percent_of_the_mean_size": 0.5, "mean_absolute_difference_in_changes_between_members_as_percent_of_their_mean_size": 7.7}, "r²SCAN-D4 against ωB97M-V": {"on_each_member's_sign": {"agree": 11, "disagree": 0}, "on_each_pair's_order": {"agree": 53, "disagree": 1, "too_close_to_tell": 1}, "mean_difference": 0.0473, "mean_absolute_difference_as_percent_of_the_mean_size": 1.1, "mean_absolute_difference_in_changes_between_members_as_percent_of_their_mean_size": 15.5}, "B2GP-PLYP-D3(BJ) against ωB97M-V": {"on_each_member's_sign": {"agree": 11, "disagree": 0}, "on_each_pair's_order": {"agree": 52, "disagree": 1, "too_close_to_tell": 2}, "mean_difference": 0.03, "mean_absolute_difference_as_percent_of_the_mean_size": 1.4, "mean_absolute_difference_in_changes_between_members_as_percent_of_their_mean_size": 21.6}, "CCSD(T) against ωB97M-V": {"on_each_member's_sign": {"agree": 11, "disagree": 0}, "on_each_pair's_order": {"agree": 55, "disagree": 0}, "mean_difference": 0.0236, "mean_absolute_difference_as_percent_of_the_mean_size": 0.7, "mean_absolute_difference_in_changes_between_members_as_percent_of_their_mean_size": 9.7}}}, {"quantity": "the adiabatic ionisation energy, in eV", "methods_and_checks": ["Single points in PySCF, in a triple-zeta basis with diffuse functions (quadruple zeta for CCSD(T)), on ωB97X-D3(BJ) structures, with a shared spin–orbit shift and, unless the value is vertical, zero-point energy. A member may never have been made. Each ion has the lowest form that any start reached. Other isomers weren't searched for, and may lie lower. The check that follows covers only the members that are marked as within it. On 23 measured adiabatic ionisation energies of transition metals' compounds (small oxides, carbonyls, Cp compounds and three monofluorides), ωB97M-V is off by a mean of 0.22 eV (2.9%), which passes the limit of 5% that was set beforehand, as do its trends."], "members": [{"member": "MoCl(CO)", "ωB97M-V": 7.93, "PBE0-D3(BJ)": 8.08, "r²SCAN-D4": 8.16, "B2GP-PLYP-D3(BJ)": 7.97, "CCSD(T)": 8.05}, {"member": "MnCl(CO)", "note": "In the reference determinant of CCSD(T), MnCl(CO) is a mixture of spins (⟨S²⟩ is 6.62, against 6.00 for a pure quintet), which makes CCSD(T) and B2GP-PLYP-D3(BJ) less sure.", "ωB97M-V": 7.13, "PBE0-D3(BJ)": 7.28, "r²SCAN-D4": 7.49, "B2GP-PLYP-D3(BJ)": 6.83, "CCSD(T)": 6.96}, {"member": "FeCl(CO)", "note": "In the reference determinant of B2GP-PLYP-D3(BJ), FeCl(CO) is a mixture of spins (⟨S²⟩ is 4.22, against 3.75 for a pure quartet), which makes B2GP-PLYP-D3(BJ) less sure.", "ωB97M-V": 8.01, "PBE0-D3(BJ)": 8.21, "r²SCAN-D4": 8.58, "B2GP-PLYP-D3(BJ)": 7.85, "CCSD(T)": 8.1}, {"member": "RuCl(CO)", "note": "The doublet of RuCl(CO) lies too close to its quartet to be sure of its spin.", "ωB97M-V": 8.45, "PBE0-D3(BJ)": 8.55, "r²SCAN-D4": 8.51, "B2GP-PLYP-D3(BJ)": 8.6, "CCSD(T)": 8.63}, {"member": "CoCl(CO)", "ωB97M-V": 8.76, "PBE0-D3(BJ)": 8.86, "r²SCAN-D4": 9.2, "B2GP-PLYP-D3(BJ)": 9.27, "CCSD(T)": 8.89}, {"member": "RhCl(CO)", "note": "The singlet of RhCl(CO) lies too close to its triplet to be sure of its spin. In r²SCAN-D4, RhCl(CO)⁺ slid away from the electronic state that it started in.", "ωB97M-V": 9.11, "PBE0-D3(BJ)": 9.19, "r²SCAN-D4": 9.09, "B2GP-PLYP-D3(BJ)": 9.22, "CCSD(T)": 9.16}, {"member": "IrCl(CO)", "ωB97M-V": 9.22, "PBE0-D3(BJ)": 9.22, "r²SCAN-D4": 9.15, "B2GP-PLYP-D3(BJ)": 9.23, "CCSD(T)": 9.2}, {"member": "PtCl(CO)", "ωB97M-V": 9.9, "PBE0-D3(BJ)": 9.88, "r²SCAN-D4": 9.81, "B2GP-PLYP-D3(BJ)": 9.83, "CCSD(T)": 9.76}, {"member": "CuCl(CO)", "ωB97M-V": 10.01, "PBE0-D3(BJ)": 9.97, "r²SCAN-D4": 10.06, "B2GP-PLYP-D3(BJ)": 10.18, "CCSD(T)": 10.24}, {"member": "AgCl(CO)", "ωB97M-V": 9.77, "PBE0-D3(BJ)": 9.84, "r²SCAN-D4": 9.97, "B2GP-PLYP-D3(BJ)": 9.81, "CCSD(T)": 9.85}, {"member": "AuCl(CO)", "ωB97M-V": 10.32, "PBE0-D3(BJ)": 10.36, "r²SCAN-D4": 10.45, "B2GP-PLYP-D3(BJ)": 10.41, "CCSD(T)": 10.39}], "agreement": {"margin": 0.05, "all methods": {"on_each_member's_sign": {"agree": 11, "disagree": 0}, "on_each_pair's_order": {"agree": 49, "disagree": 4, "too_close_to_tell": 2}}, "PBE0-D3(BJ) against ωB97M-V": {"on_each_member's_sign": {"agree": 11, "disagree": 0}, "on_each_pair's_order": {"agree": 53, "disagree": 0, "too_close_to_tell": 2}, "mean_difference": 0.0755, "mean_absolute_difference_as_percent_of_the_mean_size": 1.0, "mean_absolute_difference_in_changes_between_members_as_percent_of_their_mean_size": 7.5}, "r²SCAN-D4 against ωB97M-V": {"on_each_member's_sign": {"agree": 11, "disagree": 0}, "on_each_pair's_order": {"agree": 51, "disagree": 3, "too_close_to_tell": 1}, "mean_difference": 0.169, "mean_absolute_difference_as_percent_of_the_mean_size": 2.3, "mean_absolute_difference_in_changes_between_members_as_percent_of_their_mean_size": 21.1}, "B2GP-PLYP-D3(BJ) against ωB97M-V": {"on_each_member's_sign": {"agree": 11, "disagree": 0}, "on_each_pair's_order": {"agree": 50, "disagree": 1, "too_close_to_tell": 4}, "mean_difference": 0.0536, "mean_absolute_difference_as_percent_of_the_mean_size": 1.7, "mean_absolute_difference_in_changes_between_members_as_percent_of_their_mean_size": 19.0}, "CCSD(T) against ωB97M-V": {"on_each_member's_sign": {"agree": 11, "disagree": 0}, "on_each_pair's_order": {"agree": 52, "disagree": 1, "too_close_to_tell": 2}, "mean_difference": 0.0564, "mean_absolute_difference_as_percent_of_the_mean_size": 1.3, "mean_absolute_difference_in_changes_between_members_as_percent_of_their_mean_size": 11.8}}}, {"quantity": "the adiabatic electron affinity, in eV", "methods_and_checks": ["Single points in PySCF, in a triple-zeta basis with diffuse functions (quadruple zeta for CCSD(T)), on ωB97X-D3(BJ) structures, with a shared spin–orbit shift and, unless the value is vertical, zero-point energy. A member may never have been made. Each ion has the lowest form that any start reached. Other isomers weren't searched for, and may lie lower. The check that follows covers only the members that are marked as within it. On 36 measured adiabatic electron affinities of transition metals' compounds (mostly oxides and carbonyls, with only two halides), ωB97M-V is off by a mean of 0.20 eV (9.8%), which passes the limit of 12% that was set beforehand, as do its trends."], "members": [{"member": "MoCl(CO)", "ωB97M-V": 1.29, "PBE0-D3(BJ)": 1.44, "r²SCAN-D4": 1.48, "B2GP-PLYP-D3(BJ)": 1.31, "CCSD(T)": 1.47}, {"member": "MnCl(CO)", "note": "In ωB97M-V the relaxed MnCl(CO)⁻ is 0.11 eV higher than at the neutral's structure, so it isn't that method's lowest form. In the reference determinant of CCSD(T), MnCl(CO) is a mixture of spins (⟨S²⟩ is 6.62, against 6.00 for a pure quintet), which makes CCSD(T) and B2GP-PLYP-D3(BJ) less sure. Its own record has more doubts.", "ωB97M-V": 1.09, "PBE0-D3(BJ)": 1.22, "r²SCAN-D4": 1.46, "B2GP-PLYP-D3(BJ)": 1.05, "CCSD(T)": 1.24}, {"member": "FeCl(CO)", "note": "In B2GP-PLYP-D3(BJ) the adiabatic affinity is above the vertical detachment energy, by up to 0.35 eV in electronic energy, which a method's own lowest structures and states couldn't give. These are single points on ωB97X-D3(BJ)'s, so at least one of the two values is poor there. In the reference determinant of B2GP-PLYP-D3(BJ), FeCl(CO) is a mixture of spins (⟨S²⟩ is 4.22, against 3.75 for a pure quartet), which makes B2GP-PLYP-D3(BJ) less sure. Its own record has more doubts.", "ωB97M-V": 1.42, "PBE0-D3(BJ)": 1.36, "r²SCAN-D4": 1.46, "B2GP-PLYP-D3(BJ)": 1.49, "CCSD(T)": 1.66}, {"member": "RuCl(CO)", "note": "The doublet of RuCl(CO) lies too close to its quartet to be sure of its spin.", "ωB97M-V": 2.43, "PBE0-D3(BJ)": 2.45, "r²SCAN-D4": 2.58, "B2GP-PLYP-D3(BJ)": 2.7, "CCSD(T)": 2.53}, {"member": "CoCl(CO)", "note": "ωB97M-V is 0.36 eV from CCSD(T) for this value, so the main value is unsure. In ωB97M-V, CoCl(CO)⁻ is a mixture of spins (⟨S²⟩ is 0.95, against 0.75 for a pure doublet), and no energy is corrected for that.", "ωB97M-V": 1.63, "PBE0-D3(BJ)": 1.65, "r²SCAN-D4": 1.99, "B2GP-PLYP-D3(BJ)": 1.21, "CCSD(T)": 1.99}, {"member": "RhCl(CO)", "note": "The singlet of RhCl(CO) lies too close to its triplet to be sure of its spin.", "ωB97M-V": 2.71, "PBE0-D3(BJ)": 2.68, "r²SCAN-D4": 2.78, "B2GP-PLYP-D3(BJ)": 3.07, "CCSD(T)": 2.93}, {"member": "IrCl(CO)", "ωB97M-V": 3.15, "PBE0-D3(BJ)": 3.15, "r²SCAN-D4": 3.26, "B2GP-PLYP-D3(BJ)": 3.46, "CCSD(T)": 3.39}, {"member": "PtCl(CO)", "note": "ωB97M-V is 0.42 eV from CCSD(T) for this value, so the main value is unsure.", "ωB97M-V": 3.32, "PBE0-D3(BJ)": 3.48, "r²SCAN-D4": 3.69, "B2GP-PLYP-D3(BJ)": 3.81, "CCSD(T)": 3.74}, {"member": "CuCl(CO)", "ωB97M-V": 0.67, "PBE0-D3(BJ)": 0.79, "r²SCAN-D4": 0.77, "B2GP-PLYP-D3(BJ)": 0.54, "CCSD(T)": 0.56}, {"member": "AgCl(CO)", "ωB97M-V": 0.86, "PBE0-D3(BJ)": 1.01, "r²SCAN-D4": 1.05, "B2GP-PLYP-D3(BJ)": 0.83, "CCSD(T)": 0.82}, {"member": "AuCl(CO)", "ωB97M-V": 0.8, "PBE0-D3(BJ)": 0.9, "r²SCAN-D4": 0.93, "B2GP-PLYP-D3(BJ)": 0.76, "CCSD(T)": 0.79}], "agreement": {"margin": 0.05, "all methods": {"on_each_member's_sign": {"agree": 11, "disagree": 0}, "on_each_pair's_order": {"agree": 49, "disagree": 3, "too_close_to_tell": 3}}, "PBE0-D3(BJ) against ωB97M-V": {"on_each_member's_sign": {"agree": 11, "disagree": 0}, "on_each_pair's_order": {"agree": 54, "disagree": 1}, "mean_difference": 0.0691, "mean_absolute_difference_as_percent_of_the_mean_size": 4.9, "mean_absolute_difference_in_changes_between_members_as_percent_of_their_mean_size": 8.3}, "r²SCAN-D4 against ωB97M-V": {"on_each_member's_sign": {"agree": 11, "disagree": 0}, "on_each_pair's_order": {"agree": 52, "disagree": 0, "too_close_to_tell": 3}, "mean_difference": 0.189, "mean_absolute_difference_as_percent_of_the_mean_size": 10.7, "mean_absolute_difference_in_changes_between_members_as_percent_of_their_mean_size": 12.3}, "B2GP-PLYP-D3(BJ) against ωB97M-V": {"on_each_member's_sign": {"agree": 11, "disagree": 0}, "on_each_pair's_order": {"agree": 53, "disagree": 2}, "mean_difference": 0.0782, "mean_absolute_difference_as_percent_of_the_mean_size": 11.3, "mean_absolute_difference_in_changes_between_members_as_percent_of_their_mean_size": 26.5}, "CCSD(T) against ωB97M-V": {"on_each_member's_sign": {"agree": 11, "disagree": 0}, "on_each_pair's_order": {"agree": 54, "disagree": 0, "too_close_to_tell": 1}, "mean_difference": 0.159, "mean_absolute_difference_as_percent_of_the_mean_size": 10.7, "mean_absolute_difference_in_changes_between_members_as_percent_of_their_mean_size": 17.1}}}, {"quantity": "the peak of the total cross section for ionisation by electrons, in Å²", "methods_and_checks": ["The binary-encounter-Bethe (BEB) model, on PySCF's Hartree–Fock orbitals with its threshold moved to DFT's ionisation energy, or on G₀W₀'s levels from ωB97X-D3(BJ). Both have core potentials beyond Ne. On 1 measured peak cross section of a transition metal's compound, BEB on Hartree–Fock's levels is off by 0.30 Å² (2.0%), but that is too few to judge."], "members": [{"member": "MoCl(CO)", "BEB on Hartree–Fock's levels": 10.9, "BEB on G₀W₀'s levels": 12.6}, {"member": "MnCl(CO)", "note": "In the reference determinant of CCSD(T), MnCl(CO) is a mixture of spins (⟨S²⟩ is 6.62, against 6.00 for a pure quintet), which makes CCSD(T) and B2GP-PLYP-D3(BJ) less sure.", "BEB on Hartree–Fock's levels": 8.9, "BEB on G₀W₀'s levels": 10.3}, {"member": "FeCl(CO)", "note": "In the reference determinant of B2GP-PLYP-D3(BJ), FeCl(CO) is a mixture of spins (⟨S²⟩ is 4.22, against 3.75 for a pure quartet), which makes B2GP-PLYP-D3(BJ) less sure.", "BEB on Hartree–Fock's levels": 8.78, "BEB on G₀W₀'s levels": 10.2}, {"member": "RuCl(CO)", "note": "The doublet of RuCl(CO) lies too close to its quartet to be sure of its spin.", "BEB on Hartree–Fock's levels": 10.8, "BEB on G₀W₀'s levels": 12.5}, {"member": "CoCl(CO)", "BEB on Hartree–Fock's levels": 8.76, "BEB on G₀W₀'s levels": 9.98}, {"member": "RhCl(CO)", "note": "The singlet of RhCl(CO) lies too close to its triplet to be sure of its spin.", "BEB on Hartree–Fock's levels": 10.8, "BEB on G₀W₀'s levels": 12.4}, {"member": "IrCl(CO)", "BEB on Hartree–Fock's levels": 11.2, "BEB on G₀W₀'s levels": 12.8}, {"member": "PtCl(CO)", "BEB on Hartree–Fock's levels": 11.3, "BEB on G₀W₀'s levels": 12.9}, {"member": "CuCl(CO)", "BEB on Hartree–Fock's levels": 8.62, "BEB on G₀W₀'s levels": 9.46}, {"member": "AgCl(CO)", "BEB on Hartree–Fock's levels": 10.7, "BEB on G₀W₀'s levels": 12.0}, {"member": "AuCl(CO)", "BEB on Hartree–Fock's levels": 11.0, "BEB on G₀W₀'s levels": 12.3}], "agreement": {"BEB on G₀W₀'s levels against BEB on Hartree–Fock's levels": {"on_each_member's_sign": {"agree": 11, "disagree": 0}, "on_each_pair's_order": {"agree": 51, "disagree": 3, "too_close_to_tell": 1}, "mean_difference": 1.43, "mean_absolute_difference_as_percent_of_the_mean_size": 14.0, "mean_absolute_difference_in_changes_between_members_as_percent_of_their_mean_size": 23.3}}}, {"quantity": "the mean static electronic polarisability, in Å³", "methods_and_checks": ["ωB97M-V without its VV10 term, in PySCF, with all electrons in x2c-TZVPPall and diffuse functions. The polarisability is the electronic part alone, from the dipole in small static fields. The check that follows covers only the members that are marked as within it. On 16 measured polarisabilities (of hydrides, halides, three metallocenes and OsO4), ωB97M-V is off by a mean of 0.31 Å³ (3.6%), which passes the limit of 6% that was set beforehand, as do its trends."], "members": [{"member": "MoCl(CO)", "ωB97M-V": 11.8}, {"member": "MnCl(CO)", "note": "It has no value, since the dipole didn't change linearly with the field. In the reference determinant of CCSD(T), MnCl(CO) is a mixture of spins (⟨S²⟩ is 6.62, against 6.00 for a pure quintet), which makes CCSD(T) and B2GP-PLYP-D3(BJ) less sure."}, {"member": "FeCl(CO)", "note": "In the reference determinant of B2GP-PLYP-D3(BJ), FeCl(CO) is a mixture of spins (⟨S²⟩ is 4.22, against 3.75 for a pure quartet), which makes B2GP-PLYP-D3(BJ) less sure.", "ωB97M-V": 9.75}, {"member": "RuCl(CO)", "note": "The doublet of RuCl(CO) lies too close to its quartet to be sure of its spin.", "ωB97M-V": 10.3}, {"member": "CoCl(CO)", "ωB97M-V": 8.82}, {"member": "RhCl(CO)", "note": "The singlet of RhCl(CO) lies too close to its triplet to be sure of its spin.", "ωB97M-V": 9.64}, {"member": "IrCl(CO)", "ωB97M-V": 10.2}, {"member": "PtCl(CO)", "ωB97M-V": 9.58}, {"member": "CuCl(CO)", "ωB97M-V": 7.79}, {"member": "AgCl(CO)", "ωB97M-V": 8.47}, {"member": "AuCl(CO)", "ωB97M-V": 9.01}]}]}